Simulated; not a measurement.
{"formula": "VO(OH)2", "space_group": "C2/c", "property": "a calculation that gave no result", "of": {"calculation": "magnetocrystalline anisotropy", "settings": {"functional": "r2SCAN", "self-consistent": false}}, "method": {"name": "magnetocrystalline anisotropy, for the crystal as relaxed in r²SCAN+U+rVV10 (U = 1 eV on V)", "program": "dft"}, "notes": ["The remaining notes are on the crystal's structure and ground state.", "r²SCAN+U+rVV10 can choose the wrong magnetic order, or give one to a crystal that really has none.", "A U can give moments to a compound with one d electron that really has none, as it does the metal SrVO₃, and VO₂, whose ions really pair."], "caution": "The crystal's structure or ground state is in some doubt; see the notes after the results.", "structure": {"cell": {"a": 10.465, "b": 3.845, "c": 6.004, "beta": 124.03}, "sites": [["V", "4e", 0, 0.0841, 0.25], ["O", "4e", 0, 0.5071, 0.25], ["O", "8f", 0.1484, 0.002, 0.1455], ["H", "8f", 0.2251, 0.1898, 0.7387]], "relaxed_in": "r²SCAN+U+rVV10 (U = 1 eV on V)", "starting_structure": "a calculated one from the Materials Project"}, "ground_state": {"method": "r²SCAN+U+rVV10", "program": "dft", "energy_above_hull_meV_per_atom": 0, "magnetic_order": "ferromagnetic", "kind_of_order_is_decided_in_this_method": false}, "notes_on_the_results": {"notes": ["The anisotropy is not settled, since second variation couldn't be solved, and self-consistent runs alone aren't made for an order of so low a symmetry. The finest k-mesh has 135 points, with a smearing of 0.05 eV.", "The remaining notes are on the crystal's structure and ground state.", "The magnetic order is undecided, since the lowest states are too close to rank with confidence.", "The gap depends on the order: in r²SCAN+U+rVV10 and on the same k-points, another state, with opposed spins and no net moment, has a gap that is 0.28 eV wider."]}, "run_times": {"this_calculation": ["r²SCAN single point with force-theorem magnetic anisotropy, stopped by an error (12 atoms, 108 k-points, spin-polarised): 16 s on 16 vCPUs (AMD EPYC).", "r²SCAN single point, 2 runs (12 atoms, spin-polarised): 17 s (108 k-points) and 21 s (135 k-points) on 4 vCPUs (AMD EPYC).", "pymatgen, Ewald sums of magnetic dipoles: 1 s on 4 vCPUs (Intel Xeon).", "Together these used 6.9 vCPU-minutes."]}}